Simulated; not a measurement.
{"formula": "CdIn2S4", "space_group": "Fd-3m", "property": "the band gap as a Kohn–Sham gap plus an explicit derivative discontinuity", "method": {"name": "the GLLB-SC potential, starting from the crystal as relaxed in r²SCAN", "program": "GPAW 26.7.0", "run_in": "GLLB-SC", "in_general": "Kuisma and colleagues' potential (2010) models exact exchange, and jumps when an electron is added. It runs self-consistently on the ground state's structure, in any antiferromagnetic order, without spin–orbit coupling. Against measured gaps (Tran and Blaha's list, 2017), at measured cells, ours err by 0.35 eV without bias for 29 common s–p semiconductors. They average 0.8 eV too high for 19 wide-gap insulators, and 0.9 too low for four copper(I) compounds. GPAW gives the levels and the discontinuity, and our own scripts find the band edges. Any check in JDFTx uses pseudopotentials from an atomic solver of our own, since it can't read GPAW's files.", "caveats": ["It is calculated as a normal spinel, with all the Cd on the tetrahedral sites. Real samples can be partly inverted."]}, "structure": {"origin_choice": 2, "cell": {"a": 10.918}, "sites": [["Cd", "8a", 0.125, 0.125, 0.125], ["In", "16d", 0.5, 0.5, 0.5], ["S", "32e", 0.2595, 0.2595, 0.2595]], "relaxed_in": "r²SCAN", "starting_structure": "a measured one from the Crystallography Open Database"}, "values": {"band_gap_in_GLLB-SC_in_eV": 2.5, "excess_of_the_least_direct_gap_over_the_band_gap_in_GLLB-SC_in_eV": 0.13}, "notes_on_the_results": {"notes": ["Band gap in GLLB-SC, by GPAW, on the structure that r²SCAN gave: 2.50 eV, indirect, from a point near k = (0.59, 0.59, 0) to Γ. The least direct gap is 2.62 eV, at Γ. Here k is in the reciprocal axes of the conventional cell.", "The Kohn–Sham levels lie 1.76 eV apart, and the derivative discontinuity raises the empty ones by 0.74 eV.", "Band gap in r²SCAN itself, by our DFT code in the ground state: 1.77 eV, indirect, from a point near k = (0.6, 0.6, 0) to Γ."]}, "run_times": {"this_calculation": ["GPAW, GLLB-SC ground state and band-edge search (14 atoms, 3×3×3 k-mesh): 6.2 min on 16 vCPUs (Intel Xeon)."]}}